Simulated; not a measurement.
{"material": "amorphous SiO₂/largely crystalline HfO₂ with an oxide layer of 50% Mg and 50% Zr", "family": "dipole layers between amorphous silica and largely crystalline hafnia", "design": {"dopant": "Zr", "codopant": "Mg", "share": 50}, "added_cations_1e14_per_cm2": {"Mg": 3.63, "Zr": 3.63}, "method": "Learned potentials made this structure. NEP89 quenched the two films, and PET-MAD relaxed them, and then, with every mass set to 25 u, melted the middle of the stack at 5000 K, held it at 3200 K for 4.5 ps, cooled it to 1400 K in 9 ps and then to 100 K, and relaxed it. r²SCAN at 500 eV (PAW, Γ point, dipole correction) then relaxed it for up to 12 steps, towards 0.12 eV/Å. Atoms tagged 0 stayed where the potentials put them, and those tagged 2 moved as one body. The undoped stacks' and crystalline oxides' values were calculated beforehand in the DFT code, with the same PAW files. A threshold shift is the vacuum step of a blank, which is the same stack with a layer of HfO₂, less this stack's.", "check_against_measurements": "This method missed its check: for six elements, differences between mean shifts were 0.32 V off, where 0.25 was allowed and predicting no change gives 0.44. That supports a large change's direction, and not its size. The other quantities are unchecked. No measured shift was compared for Zr.", "limits": "There is no silicon channel, gate metal or fixed charge, and the layer was put at the interface by hand. The potentials have no explicit long-range electrostatics. PET-MAD's energies favour large dipoles more than r²SCAN's do, so it probably exaggerates differences between layers. The slab's free faces can set its gap. The melt's height is fixed by an assumed volume for each oxide, which the added thickness mostly repeats.", "note": "This is one small glass. Its step scatters from glass to glass by 0.6 to 1.2 V, depending on the layer, so only the mean of many is a prediction. A state's shares are as the DFT code divides it among the atoms, and another division would give other shares.", "zero_of_the_shifts": "The blank only adds HfO₂ to HfO₂, which should shift nothing, yet its vacuum step lies 0.26 ± 0.05 V from that of the stack with no layer, for an unknown cause. So the zero of these shifts is unsure by about that much, and those from the blank were mostly more negative than the measured ones. This layer's mean shift is negative from the blank and positive from the stack with no layer, so the calculation doesn't show which way it moves a threshold.", "threshold_shift_of_all_cells_V": {"mean": -0.186, "standard_error": 0.068, "cells": 127, "mean_from_the_stack_with_no_layer": 0.075}, "r2SCAN": {"vacuum_step_hafnia_less_silica_eV": -1.927, "slab_gap_eV": 3.555, "highest_filled_state_shares": {"O": 0.94, "Si": 0.04, "Hf": 0.0, "Mg": 0.02, "Zr": 0.0}, "lowest_empty_state_shares": {"O": 0.41, "Si": 0.0, "Hf": 0.28, "Mg": 0.01, "Zr": 0.3}, "threshold_shift_V": 0.098, "largest_force_left_eV_per_angstrom": 0.077, "dopants": {"Mg": {"effective_coordination_number": 3.91, "oxygen_bond_angstrom": 1.979, "share_of_its_oxygens_on_Si": 0.45, "share_of_its_oxygens_on_Hf": 0.36}, "Zr": {"effective_coordination_number": 5.11, "oxygen_bond_angstrom": 2.067, "share_of_its_oxygens_on_Si": 0.2, "share_of_its_oxygens_on_Hf": 0.75}}, "Si_O_Si_bridges": 44, "oxygens_on_one_Si": 8, "O_O_bonds": 0}, "structure_from_the_learned_potentials": {"cell_angstrom": [10.5, 10.5, 29.0], "elements": "O O Si O O Si O O O O Si Si O Si O O Si Si Si O Si O O O Si Si O O O O Si Si O O O O Si O O O O O Si O Si Si O Si O O O O Si O O O O O O O O Si O Si Si Si O O Si O O O O O Hf O O O O O O Hf Hf Hf Hf O Hf Hf O O O O O O O Hf O Hf O O O O O O Hf O Hf Hf O O Hf O Hf O O O O O Hf Hf Hf O O Hf O O O Hf O O O Hf Hf O O Hf O O O O Hf Hf O O O O O O O O O O O O Mg Zr O Zr Mg Mg O Zr Zr Mg", "tags": "10011100110111100111001010010100011010000001010000110001011001111111010121122121211112211111222221211221122211222122111111112222111221221211222211111111111111111111", "positions_angstrom": [[10.176, 5.448, 11.141], [4.109, 6.675, 7.563], [1.584, 4.051, 8.086], [0.561, 10.425, 13.033], [7.529, 5.859, 11.179], [0.902, 4.355, 11.054], [2.352, 7.379, 5.81], [8.678, 5.124, 7.703], [3.884, 2.152, 10.204], [8.719, 3.256, 9.764], [1.629, 8.667, 6.531], [8.814, 5.391, 12.071], [4.134, 9.032, 12.468], [1.852, 8.871, 9.745], [6.71, 10.429, 12.328], [1.655, 8.47, 8.157], [7.398, 9.168, 8.619], [3.897, 7.677, 11.716], [8.308, 0.065, 12.757], [4.852, 2.05, 12.646], [3.836, 0.393, 6.388], [2.869, 3.189, 7.618], [0.673, 7.824, 13.045], [0.127, 3.354, 7.922], [2.673, 5.341, 13.434], [7.943, 5.652, 6.339], [7.91, 9.407, 5.519], [0.481, 8.958, 10.627], [6.96, 10.434, 7.699], [2.842, 7.813, 10.453], [5.672, 6.67, 7.983], [6.789, 10.482, 6.078], [5.194, 10.15, 5.838], [2.427, 10.391, 9.871], [1.693, 5.769, 14.734], [5.534, 3.272, 6.745], [0.123, 9.084, 12.208], [0.074, 8.82, 6.043], [6.182, 8.06, 8.679], [6.534, 6.389, 6.652], [7.602, 4.289, 5.467], [2.514, 9.981, 6.136], [3.943, 3.288, 6.389], [5.035, 10.29, 10.218], [9.007, 8.393, 6.245], [6.488, 0.272, 10.718], [3.984, 0.674, 7.994], [2.973, 6.073, 6.557], [8.116, 2.613, 7.37], [3.692, 1.853, 5.634], [0.272, 2.866, 11.243], [1.711, 4.426, 9.668], [9.042, 3.619, 8.218], [3.614, 4.779, 5.735], [7.008, 1.477, 5.434], [5.175, 6.891, 11.046], [8.846, 6.849, 5.692], [1.872, 4.557, 12.302], [8.55, 3.785, 12.342], [8.65, 8.45, 7.844], [5.913, 5.393, 8.951], [3.8, 0.656, 9.574], [8.814, 1.237, 11.738], [9.158, 2.732, 11.252], [5.11, 2.64, 11.178], [6.017, 5.598, 10.606], [8.987, 9.149, 12.371], [5.374, 4.229, 11.212], [7.038, 2.917, 6.204], [7.643, 9.865, 10.035], [1.665, 5.462, 7.308], [6.455, 1.886, 10.557], [0.458, 5.981, 23.56], [9.623, 5.72, 16.118], [2.588, 4.268, 19.464], [8.098, 7.722, 21.551], [5.378, 0.727, 21.746], [9.188, 0.534, 17.853], [8.143, 2.471, 23.505], [1.486, 2.522, 19.437], [0.453, 2.481, 23.565], [5.274, 9.543, 18.34], [2.525, 7.702, 19.455], [10.469, 5.98, 18.145], [8.441, 3.949, 16.101], [0.451, 9.484, 23.566], [6.851, 4.222, 23.132], [7.854, 7.718, 19.427], [6.699, 9.536, 19.748], [3.958, 0.672, 17.88], [5.223, 0.599, 14.985], [6.742, 5.902, 19.445], [8.098, 4.22, 21.547], [8.143, 9.468, 23.511], [5.378, 4.227, 21.742], [1.6, 7.732, 23.137], [0.128, 0.729, 21.749], [2.565, 0.705, 19.417], [2.848, 7.738, 21.55], [6.714, 2.466, 19.647], [9.246, 9.448, 19.851], [8.098, 0.719, 21.553], [5.378, 7.73, 21.744], [9.26, 2.328, 19.826], [5.26, 2.493, 18.162], [0.126, 7.732, 21.75], [4.262, 2.478, 22.032], [6.849, 7.723, 23.135], [4.171, 4.315, 18.192], [4.523, 5.934, 16.26], [1.598, 0.732, 23.14], [8.148, 5.966, 23.506], [9.514, 2.476, 22.034], [6.498, 0.743, 17.686], [5.702, 2.475, 23.56], [2.894, 9.483, 23.51], [6.9, 3.936, 17.561], [4.0, 2.395, 19.84], [7.873, 4.186, 19.436], [10.498, 6.988, 14.693], [0.014, 9.317, 18.1], [1.578, 4.506, 17.553], [9.23, 5.95, 19.861], [7.876, 0.702, 19.421], [2.849, 4.23, 21.546], [2.899, 5.982, 23.501], [2.896, 2.485, 23.508], [9.516, 5.976, 22.033], [0.024, 8.961, 15.727], [9.214, 7.68, 17.978], [3.958, 6.116, 19.872], [9.512, 9.479, 22.037], [6.847, 0.722, 23.137], [3.986, 9.584, 19.93], [5.705, 5.976, 23.556], [4.266, 5.979, 22.028], [1.216, 7.603, 17.826], [0.128, 4.227, 21.748], [9.398, 4.11, 18.059], [6.456, 7.911, 17.853], [1.603, 4.23, 23.135], [4.261, 9.479, 22.035], [5.701, 9.475, 23.563], [2.849, 0.736, 21.553], [9.08, 6.118, 13.499], [1.433, 9.441, 19.627], [3.67, 4.287, 14.174], [1.408, 5.917, 19.703], [1.881, 1.136, 15.181], [3.372, 6.61, 12.822], [9.784, 2.454, 16.063], [4.298, 2.806, 16.251], [7.081, 2.99, 15.058], [3.934, 7.965, 18.01], [3.588, 0.973, 15.94], [0.19, 0.376, 14.926], [8.473, 0.422, 14.323], [3.199, 4.541, 16.185], [7.025, 1.016, 15.577], [4.865, 0.084, 13.179], [1.196, 0.58, 17.773], [5.157, 6.287, 18.108], [10.44, 2.207, 18.052], [5.194, 2.878, 14.386]]}, "structure_after_r2SCAN": {"cell_angstrom": [10.5, 10.5, 29.0], "elements": "O O Si O O Si O O O O Si Si O Si O O Si Si Si O Si O O O Si Si O O O O Si Si O O O O Si O O O O O Si O Si Si O Si O O O O Si O O O O O O O O Si O Si Si Si O O Si O O O O O Hf O O O O O O Hf Hf Hf Hf O Hf Hf O O O O O O O Hf O Hf O O O O O O Hf O Hf Hf O O Hf O Hf O O O O O Hf Hf Hf O O Hf O O O Hf O O O Hf Hf O O Hf O O O O Hf Hf O O O O O O O O O O O O Mg Zr O Zr Mg Mg O Zr Zr Mg", "tags": "10011100110111100111001010010100011010000001010000110001011001111111010121122121211112211111222221211221122211222122111111112222111221221211222211111111111111111111", "positions_angstrom": [[10.175, 5.35, 11.126], [4.109, 6.675, 7.563], [1.584, 4.051, 8.086], [0.561, 10.268, 13.063], [7.532, 5.762, 11.169], [0.9, 4.261, 11.025], [2.352, 7.379, 5.81], [8.678, 5.124, 7.703], [3.871, 2.119, 10.183], [8.697, 3.222, 9.752], [1.629, 8.667, 6.531], [8.814, 5.287, 12.049], [4.067, 8.906, 12.486], [1.872, 8.808, 9.745], [6.722, 10.362, 12.299], [1.655, 8.47, 8.157], [7.398, 9.168, 8.619], [3.878, 7.562, 11.704], [8.327, -0.043, 12.704], [4.844, 1.937, 12.598], [3.836, 0.393, 6.388], [2.869, 3.189, 7.618], [0.651, 7.674, 13.048], [0.127, 3.354, 7.922], [2.662, 5.192, 13.406], [7.943, 5.652, 6.339], [7.91, 9.407, 5.519], [0.51, 8.859, 10.637], [6.96, 10.434, 7.699], [2.859, 7.722, 10.419], [5.672, 6.67, 7.983], [6.789, 10.482, 6.078], [5.194, 10.15, 5.838], [2.442, 10.328, 9.891], [1.68, 5.603, 14.705], [5.534, 3.272, 6.745], [0.126, 8.944, 12.209], [0.074, 8.82, 6.043], [6.182, 8.06, 8.679], [6.534, 6.389, 6.652], [7.602, 4.289, 5.467], [2.514, 9.981, 6.136], [3.943, 3.288, 6.389], [5.033, 10.266, 10.236], [9.007, 8.393, 6.245], [6.495, 0.253, 10.703], [3.984, 0.674, 7.994], [2.973, 6.073, 6.557], [8.116, 2.613, 7.37], [3.692, 1.853, 5.634], [0.279, 2.763, 11.146], [1.736, 4.409, 9.667], [9.042, 3.619, 8.218], [3.614, 4.779, 5.735], [7.008, 1.477, 5.434], [5.205, 6.841, 11.072], [8.846, 6.849, 5.692], [1.834, 4.399, 12.306], [8.583, 3.678, 12.331], [8.65, 8.45, 7.844], [5.913, 5.393, 8.951], [3.794, 0.617, 9.57], [8.838, 1.146, 11.71], [9.166, 2.642, 11.208], [5.098, 2.591, 11.156], [6.018, 5.543, 10.602], [8.988, 9.034, 12.309], [5.357, 4.179, 11.205], [7.038, 2.917, 6.204], [7.661, 9.866, 10.025], [1.665, 5.462, 7.308], [6.46, 1.862, 10.543], [0.329, 5.701, 23.488], [9.605, 5.474, 16.054], [2.485, 3.996, 19.388], [7.969, 7.443, 21.479], [5.249, 0.447, 21.674], [9.08, 0.278, 17.781], [8.014, 2.191, 23.433], [1.38, 2.253, 19.378], [0.324, 2.202, 23.493], [5.173, 9.271, 18.268], [2.42, 7.432, 19.377], [10.379, 5.713, 18.084], [8.386, 3.727, 16.041], [0.322, 9.204, 23.494], [6.721, 3.942, 23.06], [7.751, 7.454, 19.356], [6.585, 9.273, 19.679], [3.851, 0.404, 17.792], [5.182, 0.395, 14.921], [6.635, 5.634, 19.403], [7.969, 3.94, 21.475], [8.013, 9.188, 23.439], [5.248, 3.947, 21.67], [1.471, 7.453, 23.065], [-0.001, 0.449, 21.677], [2.462, 0.43, 19.334], [2.719, 7.458, 21.478], [6.602, 2.205, 19.576], [9.131, 9.177, 19.779], [7.969, 0.439, 21.481], [5.248, 7.45, 21.672], [9.15, 2.06, 19.763], [5.161, 2.232, 18.094], [-0.004, 7.452, 21.678], [4.133, 2.198, 21.96], [6.72, 7.443, 23.064], [4.068, 4.042, 18.13], [4.428, 5.681, 16.22], [1.469, 0.452, 23.068], [8.018, 5.687, 23.434], [9.384, 2.196, 21.962], [6.401, 0.482, 17.628], [5.572, 2.195, 23.488], [2.765, 9.204, 23.438], [6.801, 3.708, 17.496], [3.889, 2.116, 19.766], [7.763, 3.927, 19.367], [10.481, 6.819, 14.681], [-0.091, 9.053, 18.016], [1.484, 4.227, 17.491], [9.121, 5.684, 19.798], [7.765, 0.435, 19.343], [2.72, 3.95, 21.474], [2.77, 5.702, 23.429], [2.767, 2.205, 23.436], [9.386, 5.696, 21.962], [-0.039, 8.791, 15.724], [9.11, 7.406, 17.908], [3.848, 5.834, 19.806], [9.382, 9.199, 21.965], [6.718, 0.442, 23.065], [3.88, 9.317, 19.855], [5.576, 5.696, 23.484], [4.137, 5.699, 21.956], [1.121, 7.33, 17.747], [-0.002, 3.947, 21.676], [9.296, 3.856, 18.001], [6.363, 7.638, 17.796], [1.474, 3.95, 23.063], [4.132, 9.199, 21.963], [5.571, 9.195, 23.491], [2.719, 0.456, 21.481], [9.06, 6.007, 13.479], [1.33, 9.162, 19.547], [3.649, 4.116, 14.126], [1.302, 5.646, 19.638], [1.791, 1.085, 15.21], [3.361, 6.45, 12.775], [9.699, 2.212, 16.023], [4.263, 2.572, 16.176], [7.045, 2.769, 15.005], [3.841, 7.692, 17.949], [3.534, 0.752, 15.842], [0.14, 0.231, 14.937], [8.478, 0.268, 14.282], [3.115, 4.281, 16.118], [6.98, 0.791, 15.514], [4.86, -0.044, 13.097], [1.085, 0.314, 17.721], [5.068, 6.012, 18.055], [10.343, 1.954, 18.009], [5.164, 2.707, 14.343]]}, "run_times": ["melt and quench of 2 cells with the learned potential PET-MAD, 64 runs (164 atoms): 2,145 to 4,724 s each on 4 vCPUs (AMD EPYC, Intel Xeon).", "r²SCAN relaxation, 127 runs (164 atoms): 98 to 1,416 s each on 16 vCPUs (AMD EPYC, Intel Xeon).", "HSE06 single point, 4 runs (164 atoms): 370 to 740 s each on 16 vCPUs (AMD EPYC, Intel Xeon)."]}